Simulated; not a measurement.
{"formula": "CeS", "space_group": "Fm-3m", "property": "a calculation that gave no result", "of": "relaxed structure and ground state", "method": {"name": "r²SCAN-L", "program": "VASP 6.6.1", "in_general": "The crystal is relaxed with density functional theory in VASP, a plane-wave PAW code, using r²SCAN-L, a meta-GGA functional that takes the density's Laplacian in place of the orbitals' kinetic energy, with spin. DFT starts from a learned potential's guess (PET-MAD or PET-OMat) where that lies near the starting structure, and from the starting structure too where the guess goes far. A few collinear magnetic orders are tried wherever a moment survives, and the relaxation keeps the starting symmetry unless such an order lowers it. All this is at 0 K, for perfectly ordered crystals, without zero-point energy, spin–orbit coupling, a Hubbard U or long-range dispersion forces. VASP gives the energies, forces and stresses, and our own optimiser moves the atoms and the cell, with the stress corrected for the finite cutoff. With moments it converges badly in VASP at these settings. In our tests on 16 small magnets a tenth of its runs failed, and only four crystals had a result after four or more hours on 16 CPUs. Four elements that it doesn't take here converged in it to energies that seem too low by over 0.1 eV per atom, and a compound could do the same."}, "notes": ["Its times may leave out other runs that it had begun."], "structure": {"relaxed_in": null, "starting_structure": "a measured one from the Crystallography Open Database", "before_relaxation": {"space_group": "Fm-3m", "cell": {"a": 5.778}, "sites": [["Ce", "4a", 0, 0, 0], ["S", "4b", 0.5, 0.5, 0.5]]}}, "notes_on_the_results": {"notes": ["The electrons settled in another state when the bands were calculated."]}, "run_times": {"this_calculation": ["VASP, r²SCAN-L single point, 20 runs (light settings): from 1.7 min (2 atoms, 9×9×9 k-mesh) to 30 min (8 atoms, 256 k-points, spin-polarised) on 4 vCPUs, summing to 3.4 h.", "The learned potential PET-OMat, finite-difference Hessian to precondition DFT's relaxation, 3 runs: from 8 s to 13 s (both of those: 2 atoms) on 4 vCPUs, summing to 31 s.", "VASP, r²SCAN-L relaxation (2 atoms, 1,024 k-points, spin-polarised, 4 steps): 27 min on 4 vCPUs (AMD EPYC).", "VASP, r²SCAN-L relaxation, 3 runs (spin-polarised): from 14 min (2 atoms, 14×14×14 k-mesh, 3 steps) to 23 min (4 atoms, 1,372 k-points, 4 steps) on 16 vCPUs, summing to 56 min.", "VASP, r²SCAN-L relaxation, with its SCF unconverged (4 atoms, 1,372 k-points, spin-polarised): 48 min on 16 vCPUs (AMD EPYC).", "VASP, check of an input that wasn't run, unfinished: 1 s on 16 vCPUs (Intel Xeon).", "VASP, r²SCAN-L single point with band energies, 3 runs (4 atoms, 1,372 k-points, bands at 150 k-points, spin-polarised): 4.6 to 18 min each on 16 vCPUs (AMD EPYC), summing to 29 min.", "Together these used 51 vCPU-hours."]}}